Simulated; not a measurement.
{"formula": "C14H12MnN2O4S", "space_group": "P-1", "property": "electric field gradients and quadrupole couplings", "method": {"name": "r²SCAN+rVV10", "program": "dft", "known_error": "In our tests on 74 crystals, none a known magnet or with a U, 83 quadrupole couplings lay typically 10% from the measured ones, but small ones can be far off, and in four salts with nearly degenerate d orbitals Fe's Mössbauer splittings were mostly 1.6 to 3 times too large."}, "notes": ["The gradients are for atoms at rest. Vzz is the tensor's principal value of largest size. A coupling is the size of eQVzz/h, for the isotope's tabulated quadrupole moment Q (Stone, IAEA, INDC(NDS)-0833, 2021). A site's number counts its element's sites in the structure's order.", "The gradients are those of the magnetic state, whose order, uneven filling of the orbitals or slight distortion can give a site a gradient or an asymmetry that the structure's symmetry forbids. Where it makes a site's atoms differ, the largest is given. An NQR line leaves out the hyperfine field of that order, which would split it.", "Our tests had no ²H, and no ¹⁴N in a molecule. Where water or a CH₃, NH₃ or NH₄ group turns, a measured coupling is an average, and can be far smaller.", "The remaining notes are on the crystal's structure and ground state.", "Without a U, the gap in r²SCAN+rVV10 of a compound with moments on an open d shell can be several times too narrow.", "r²SCAN+rVV10 can choose the wrong magnetic order, or give one to a crystal that really has none."], "structure": {"cell": {"a": 7.804, "b": 8.997, "c": 10.309, "alpha": 73.81, "beta": 73.18, "gamma": 80.04}, "sites": [["N", "2i", 0.1256, 0.347, 0.1791], ["N", "2i", 0.2416, 0.6242, 0.1007], ["H", "2i", 0.0216, 0.1674, 0.3398], ["H", "2i", 0.0309, -0.005, 0.1842], ["H", "2i", 0.1272, 0.1055, 0.9234], ["H", "2i", 0.2314, 0.3658, 0.8339], ["H", "2i", 0.2543, 0.0018, 0.6981], ["H", "2i", 0.2911, 0.8092, 0.1589], ["H", "2i", 0.3643, 0.0474, 0.5158], ["H", "2i", 0.3492, 0.7812, 0.5865], ["H", "2i", 0.395, 0.5436, 0.7847], ["H", "2i", 0.4794, 0.9279, 0.9214], ["H", "2i", 0.4632, 0.2117, 0.2674], ["H", "2i", 0.4768, 0.3652, 0.4529], ["Mn", "2i", 0.0919, 0.5102, 0.3213], ["C", "2i", 0.0714, 0.1118, 0.1399], ["C", "2i", 0.0686, 0.2058, 0.2271], ["C", "2i", 0.128, 0.1715, -0.0035], ["C", "2i", 0.1666, 0.2283, 0.5825], ["C", "2i", 0.187, 0.3185, 0.9455], ["C", "2i", 0.1891, 0.4014, 0.0407], ["C", "2i", 0.2676, 0.5507, -0.0015], ["C", "2i", 0.2806, 0.6201, 0.4965], ["C", "2i", 0.3094, 0.0937, 0.6084], ["C", "2i", 0.3151, 0.7566, 0.0718], ["C", "2i", 0.3716, 0.6076, 0.8639], ["C", "2i", 0.4163, 0.7148, 0.5086], ["C", "2i", 0.4196, 0.8213, 0.9403], ["C", "2i", 0.4496, 0.7444, 0.835], ["O", "2i", 0.0517, 0.2606, 0.6875], ["O", "2i", 0.1763, 0.5593, 0.6102], ["O", "2i", 0.178, 0.2991, 0.4567], ["O", "2i", 0.2847, 0.6077, 0.3772], ["S", "2i", 0.4865, 0.1571, 0.6566]], "relaxed_in": "r²SCAN+rVV10", "starting_structure": "a measured one from the Crystallography Open Database"}, "values": {"sites": {"N1": {"Vzz_1e21_V_per_m2": -7.93, "asymmetry": 0.17, "isotope": "14N", "quadrupole_coupling_size_MHz": 3.92, "highest_NQR_line_MHz": 3.1}, "N2": {"Vzz_1e21_V_per_m2": -7.91, "asymmetry": 0.17, "isotope": "14N", "quadrupole_coupling_size_MHz": 3.91, "highest_NQR_line_MHz": 3.1}, "H1": {"Vzz_1e21_V_per_m2": 2.82, "asymmetry": 0.07, "isotope": "2H", "quadrupole_coupling_size_MHz": 0.195, "highest_NQR_line_MHz": 0.15}, "H2": {"Vzz_1e21_V_per_m2": 2.73, "asymmetry": 0.06, "isotope": "2H", "quadrupole_coupling_size_MHz": 0.189, "highest_NQR_line_MHz": 0.144}, "H3": {"Vzz_1e21_V_per_m2": 2.88, "asymmetry": 0.04, "isotope": "2H", "quadrupole_coupling_size_MHz": 0.199, "highest_NQR_line_MHz": 0.151}, "H4": {"Vzz_1e21_V_per_m2": 2.78, "asymmetry": 0.06, "isotope": "2H", "quadrupole_coupling_size_MHz": 0.192, "highest_NQR_line_MHz": 0.147}, "H5": {"Vzz_1e21_V_per_m2": 2.76, "asymmetry": 0.01, "isotope": "2H", "quadrupole_coupling_size_MHz": 0.19, "highest_NQR_line_MHz": 0.143}, "H6": {"Vzz_1e21_V_per_m2": 2.79, "asymmetry": 0.07, "isotope": "2H", "quadrupole_coupling_size_MHz": 0.193, "highest_NQR_line_MHz": 0.148}, "H7": {"Vzz_1e21_V_per_m2": 2.68, "asymmetry": 0.01, "isotope": "2H", "quadrupole_coupling_size_MHz": 0.185, "highest_NQR_line_MHz": 0.139}, "H8": {"Vzz_1e21_V_per_m2": 2.77, "asymmetry": 0.03, "isotope": "2H", "quadrupole_coupling_size_MHz": 0.191, "highest_NQR_line_MHz": 0.145}, "H9": {"Vzz_1e21_V_per_m2": 2.84, "asymmetry": 0.08, "isotope": "2H", "quadrupole_coupling_size_MHz": 0.196, "highest_NQR_line_MHz": 0.151}, "H10": {"Vzz_1e21_V_per_m2": 2.89, "asymmetry": 0.06, "isotope": "2H", "quadrupole_coupling_size_MHz": 0.199, "highest_NQR_line_MHz": 0.152}, "H11": {"Vzz_1e21_V_per_m2": 2.78, "asymmetry": 0.04, "isotope": "2H", "quadrupole_coupling_size_MHz": 0.192, "highest_NQR_line_MHz": 0.146}, "H12": {"Vzz_1e21_V_per_m2": 2.64, "asymmetry": 0.03, "isotope": "2H", "quadrupole_coupling_size_MHz": 0.182, "highest_NQR_line_MHz": 0.138}, "Mn": {"Vzz_1e21_V_per_m2": -3.63, "asymmetry": 0.06, "Vzz_axis": "at 46° to its shortest bond (to O)", "isotope": "55Mn", "quadrupole_coupling_size_MHz": 29.0, "highest_NQR_line_MHz": 8.68}, "C1": {"Vzz_1e21_V_per_m2": 3.07, "asymmetry": 0.04}, "C2": {"Vzz_1e21_V_per_m2": 3.16, "asymmetry": 0.7}, "C3": {"Vzz_1e21_V_per_m2": 3.91, "asymmetry": 0.05}, "C4": {"Vzz_1e21_V_per_m2": 3.63, "asymmetry": 0.31}, "C5": {"Vzz_1e21_V_per_m2": 3.2, "asymmetry": 0.16}, "C6": {"Vzz_1e21_V_per_m2": 2.49, "asymmetry": 0.74}, "C7": {"Vzz_1e21_V_per_m2": 2.55, "asymmetry": 0.71}, "C8": {"Vzz_1e21_V_per_m2": 3.6, "asymmetry": 0.25}, "C9": {"Vzz_1e21_V_per_m2": 2.21, "asymmetry": 0.38}, "C10": {"Vzz_1e21_V_per_m2": 3.31, "asymmetry": 0.73}, "C11": {"Vzz_1e21_V_per_m2": 3.06, "asymmetry": 0.12}, "C12": {"Vzz_1e21_V_per_m2": 2.34, "asymmetry": 0.28}, "C13": {"Vzz_1e21_V_per_m2": 2.95, "asymmetry": 0.11}, "C14": {"Vzz_1e21_V_per_m2": 3.91, "asymmetry": 0.01}, "O1": {"Vzz_1e21_V_per_m2": -11.8, "asymmetry": 0.68, "isotope": "17O", "quadrupole_coupling_size_MHz": 7.33, "highest_NQR_line_MHz": 2.04}, "O2": {"Vzz_1e21_V_per_m2": -12.6, "asymmetry": 0.67, "isotope": "17O", "quadrupole_coupling_size_MHz": 7.78, "highest_NQR_line_MHz": 2.17}, "O3": {"Vzz_1e21_V_per_m2": -12.8, "asymmetry": 0.63, "isotope": "17O", "quadrupole_coupling_size_MHz": 7.94, "highest_NQR_line_MHz": 2.23}, "O4": {"Vzz_1e21_V_per_m2": -12.2, "asymmetry": 0.62, "isotope": "17O", "quadrupole_coupling_size_MHz": 7.54, "highest_NQR_line_MHz": 2.13}, "S": {"Vzz_1e21_V_per_m2": -27.7, "asymmetry": 0.59, "isotope": "33S", "quadrupole_coupling_size_MHz": 46.4, "highest_NQR_line_MHz": 24.5}}}, "ground_state": {"method": "r²SCAN+rVV10", "program": "dft", "energy_above_hull_meV_per_atom": 197, "magnetic_order": "antiferromagnetic"}, "notes_on_the_results": {"notes": ["By Löwdin's projections, Mn's d orbitals hold 5.22 electrons, and dxy + dx²−y² − (dxz + dyz)/2 − dz² is −0.04, with z along the axis of Vzz. These counts move charge from anions to cations, so they compare only between sites with like neighbours, and to about 0.03 electron. A positive imbalance makes Vzz more positive, but uneven p orbitals, which aren't counted, often outweigh it.", "The remaining notes are on the crystal's structure and ground state.", "Its volume ends 5% smaller than in the measured structure from which it began. The calculation leaves out thermal and zero-point expansion."]}, "run_times": {"this_property": ["r²SCAN+rVV10 single point with electric field gradients (68 atoms, 75 k-points, spin-polarised): 2.9 min on 16 vCPUs (AMD EPYC).", "r²SCAN+rVV10 single point (68 atoms, 75 k-points, spin-polarised): 4.6 min on 16 vCPUs (AMD EPYC).", "Together these used 2.0 vCPU-hours."]}}